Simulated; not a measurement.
{"formula": "CsAgNpCl6", "space_group": "Imma", "property": "Bader charges", "method": {"name": "r²SCAN+U (U = 1 eV on Np), with Bader's analysis of the density", "program": "our DFT code", "known_error": "In our tests on over 100 crystals, our DFT code's and VASP's mean charges of an element differed by 0.01 e in the median, and by about 0.3 e at most, in perchlorates, where our DFT code's match a calculation with all the electrons."}, "notes": ["Sites are numbered by element in the order of the structure's list, and are given only where an element's atoms differ by 0.05 e or more.", "A Bader charge is not an oxidation state: in a salt it's usually smaller, and in an alloy it also counts how the atoms share the space.", "Our own script averages the atoms' charges, and gives any maximum of the density on a bond between two like atoms of a non-metal or metalloid to those atoms.", "The values leave out spin–orbit coupling.", "The remaining notes are on the crystal's structure and ground state.", "The ground state's moments on neptunium are the spins alone, without the orbital moments that spin–orbit coupling brings. The real moments on neptunium, and their order, may be quite different, or they may vanish.", "r²SCAN+U can choose the wrong magnetic order, or give one to a crystal that really has none."], "caution": "The crystal's structure or ground state is in some doubt; see the notes after the results.", "structure": {"cell": {"a": 8.611, "b": 10.529, "c": 14.266}, "sites": [["Cs", "4e", 0, 0.25, 0.5653], ["Ag", "4c", 0.25, 0.25, 0.25], ["Np", "4a", 0, 0, 0], ["Cl", "4e", 0, 0.25, 0.0487], ["Cl", "4e", 0, 0.25, 0.3258], ["Cl", "16j", 0.2118, 0.0316, 0.8753]], "relaxed_in": "r²SCAN+U (U = 1 eV on Np)", "starting_structure": "a calculated one from the Alexandria database"}, "values": {"mean_charges_e": {"Cs": 0.91, "Ag": 0.6, "Np": 2.35, "Cl": -0.64}, "charges_of_unlike_sites_e": {"Cl1": -0.68, "Cl2": -0.6, "Cl3": -0.64}, "mean_basin_volumes_Å3": {"Cs": 41.1, "Ag": 24.9, "Np": 18.5, "Cl": 34.6}}, "ground_state": {"method": "r²SCAN+U", "program": "our DFT code", "energy_above_hull_meV_per_atom": 78, "magnetic_order": "ferromagnetic", "kind_of_order_is_decided_in_this_method": false}, "notes_on_the_results": {"notes": ["The basins leave out 10% of the cell, where the density is under 0.001 electrons per bohr³.", "The remaining notes are on the crystal's structure and ground state.", "The magnetic order is undecided, since the lowest states are too close to rank with confidence."]}, "run_times": {"this_property": ["Our DFT code, r²SCAN+U single point with Bader charges (18 atoms, 72 k-points, spin-polarised): 47 s on 16 vCPUs (Intel Xeon)."]}}